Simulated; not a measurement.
{"formula": "MoTeS", "space_group": "R3m", "property": "lattice thermal conductivity", "of": {"temperature_K": 600}, "method": {"name": "the phonons' Boltzmann equation with three-phonon, four-phonon and isotope scattering, and wave-like tunnelling between branches, on forces from r²SCAN+rVV10", "program": "The DFT code, phono3py 4.13 and FourPhonon 1.3, with our own scripts for the force constants", "known_error": "In our test of r²SCAN+rVV10 near 300 K on 14 crystals of layers or chains, and none of molecules, it was typically a factor of 1.4 from the measured value, and mostly too high."}, "notes": ["Te and S are ordered here on sites with like surroundings, over which a real sample may mix them at random. The conductivity is the ordered model's. Scattering by disorder is left out, so the disordered alloy's may be several times lower, above all where it mixes unlike masses.", "The conductivity is a mean over directions, for the perfect lattice as it is at 0 K, whether or not that survives to this temperature.", "The force constants were fitted to the forces in 128 randomly displaced supercells, with Born charges found by perturbation theory with r²SCAN.", "Across weak bonds the value is the least sure: in three layered crystals, other random supercells moved it by 11 to 24%, and the ratio of the best direction to the worst by up to 37%.", "The strongest bonds set the cubic forces' share, which says little of a loosely held atom.", "The carriers' medians are weighted by the heat that each mode carries, and that of the free path needn't be the product of the other two. These medians follow whichever modes still carry the heat, so more scattering can raise them.", "The carriers' speed along a direction is only its part that way, and the figures that name no direction are of the mean.", "Branches are counted from the lowest at each wavevector.", "The phonons' mesh has 4,761 wavevectors, and a listed mode's share of the heat is that of all its equivalent wavevectors together. The modes nearest Γ also stand for the longer waves that the mesh misses, so their shares, and those of the lowest frequencies, depend on the mesh.", "The grains' walls are taken to scatter every phonon. The values by axis within one grain include tunnelling.", "Wavevectors q are in the reciprocal axes of the conventional cell.", "The values leave out spin–orbit coupling.", "The remaining notes are on the crystal's structure and ground state.", "Without spin–orbit coupling, a narrow gap in r²SCAN+rVV10 of a compound of Sb, Te, Hg or Tl can be too wide as well as too narrow."], "caution": "Some of these results are doubtful; see the notes after them.", "structure": {"cell": {"a": 3.356, "c": 19.789}, "sites": [["Mo", "3a", 0, 0, 0], ["Te", "3a", 0, 0, 0.2377], ["S", "3a", 0, 0, 0.4073]], "relaxed_in": "r²SCAN+rVV10", "starting_structure": "a calculated one from the Open Quantum Materials Database"}, "values": {"conductivity_W_per_m_K": 14, "conductivity_by_axis_W_per_m_K": {"a": 21, "b": 21, "c": 1.5}, "isotopically_pure_conductivity_W_per_m_K": 15, "conductivity_in_100_nm_grains_W_per_m_K": 8.8, "conductivity_by_axis_within_one_100_nm_grain_W_per_m_K": {"a": 13, "b": 13, "c": 0.73}, "frequency_below_which_heat_is_carried_in_100_nm_grains_cm-1": {"50%": 80, "90%": 136}, "percent_of_heat_by_the_lowest_three_branches_in_100_nm_grains": 92, "lattice_thermal_diffusivity_mm2_per_s": 7.6, "isochoric_heat_capacity_MJ_per_m3_K": 1.88, "heat_carriers": {"median_free_path_nm": 52, "median_speed_km_per_s": 2.6, "median_lifetime_ps": 17, "percent_of_heat_capacity_that_carries_half_the_heat": 3.6}, "heat_carriers_along_the_best_direction": {"median_speed_km_per_s": 2.2, "median_lifetime_ps": 16, "percent_of_heat_capacity_that_carries_half_the_heat": 2.3}, "heat_carriers_along_the_worst_direction": {"median_speed_km_per_s": 1.5, "median_lifetime_ps": 47, "percent_of_heat_capacity_that_carries_half_the_heat": 0.13}, "frequency_below_which_heat_is_carried_cm-1": {"50%": 71, "90%": 118}, "percent_of_heat_by_frequency_cm-1": {"0 to 20": 5, "20 to 40": 16, "40 to 60": 16, "60 to 80": 24, "80 to 100": 19, "100 to 120": 11, "120 to 140": 3, "140 to 160": 1, "160 to 180": 1, "over 180": 5}, "percent_of_heat_by_branch": {"1": 28, "2": 29, "3": 37, "4": 1, "5": 3, "6": 0, "7 to 9": 2}, "modes_that_carry_the_most_heat": [{"branch": 3, "at": "q = (1/23, 0, 0)", "equivalent_wavevectors": 6, "frequency_cm-1": 26, "speed_km_per_s": 5.1, "lifetime_ps": 88, "percent_of_heat": 2.6}, {"branch": 3, "at": "q = (0, 1/23, 1/3)", "equivalent_wavevectors": 6, "frequency_cm-1": 27, "speed_km_per_s": 4.6, "lifetime_ps": 84, "percent_of_heat": 2.0}, {"branch": 3, "at": "q = (1/23, 0, 1/3)", "equivalent_wavevectors": 6, "frequency_cm-1": 29, "speed_km_per_s": 4.7, "lifetime_ps": 52, "percent_of_heat": 1.3}, {"branch": 3, "at": "q = (1/23, 1/23, 1/3)", "equivalent_wavevectors": 12, "frequency_cm-1": 45, "speed_km_per_s": 4.7, "lifetime_ps": 28, "percent_of_heat": 1.1}, {"branch": 2, "at": "q = (1/23, 0, 0)", "equivalent_wavevectors": 6, "frequency_cm-1": 16, "speed_km_per_s": 3.1, "lifetime_ps": 82, "percent_of_heat": 0.9}, {"branch": 3, "at": "q = (2/23, 1/23, 0)", "equivalent_wavevectors": 12, "frequency_cm-1": 65, "speed_km_per_s": 4.5, "lifetime_ps": 25, "percent_of_heat": 0.8}, {"branch": 3, "at": "q = (1/23, 1/23, 2/3)", "equivalent_wavevectors": 12, "frequency_cm-1": 48, "speed_km_per_s": 4.3, "lifetime_ps": 27, "percent_of_heat": 0.8}, {"branch": 3, "at": "q = (1/23, 2/23, 1/3)", "equivalent_wavevectors": 12, "frequency_cm-1": 65, "speed_km_per_s": 4.4, "lifetime_ps": 24, "percent_of_heat": 0.7}], "heat_capacity_weighted_anharmonic_linewidth_percent_of_frequency": 0.69, "cubic_forces_at_classical_thermal_displacements_percent_of_harmonic": 18, "four_phonon_percent_of_heat_carrying_phonons_scattering": 5, "tunnelling_percent_of_conductivity": 0}, "ground_state": {"method": "r²SCAN+rVV10", "program": "dft", "energy_above_hull_meV_per_atom": 59, "magnetic_order": "none"}, "notes_on_the_results": {"notes": ["The conductivity would be 8% higher without four-phonon scattering, and 18% lower in the relaxation-time approximation.", "Our own correction for the longest sound waves, which phono3py's mesh samples poorly, gives 4% of the conductivity.", "By the fitted force constants, the lowest optical mode at Γ is 164 cm⁻¹, moving the atoms mostly perpendicular to c, with 49% of its kinetic energy on Te, 27% on Mo and 24% on S; and the lowest mode of the waves that double the cell, at q = (0, 0, 3/2), is 25 cm⁻¹, moving the atoms mostly perpendicular to c, with 51% of its kinetic energy on Te, 37% on Mo and 12% on S. Under 40 cm⁻¹ the fit can be off by tens of cm⁻¹, and can hide a weak instability. A mode can be low because its atoms are heavy, so these shares needn't show which atom is held most loosely.", "A separate calculation of its harmonic spectrum, by frozen waves, found no imaginary mode at its own wavevectors."]}, "run_times": {"this_property": ["Drawing of randomly displaced supercells: 1 s on 4 vCPUs (AMD EPYC).", "r²SCAN+rVV10 single point, 62 runs: from 6 s (27 atoms, 12 k-points) to 42 s (30 atoms, 3×3×3 k-mesh) on 16 vCPUs (Intel Xeon), summing to 16 min.", "r²SCAN+rVV10 single point, 70 runs: from 13 s (21 atoms, 12 k-points) to 47 s (27 atoms, 9 k-points) on 4 vCPUs (Intel Xeon), summing to 31 min.", "r²SCAN DFPT permittivity and Born charges with their ground state (3 atoms, 432 k-points, further k-points of its own for the field's response): 25 s on 4 vCPUs (Intel Xeon).", "phono3py and FourPhonon, phonon Boltzmann transport with three-phonon scattering and randomly sampled four-phonon processes, after a fit of force constants to given forces (3 atoms, 4,761 three-phonon q-points): 3.2 min on 16 vCPUs (AMD EPYC).", "Together these used 7.2 vCPU-hours."]}}